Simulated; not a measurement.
{"formula": "Cu2Au3Zn2", "space_group": "C2/m", "property": "relaxed structure and formation energy", "method": {"name": "r²SCAN", "program": "dft", "known_error": "On alloys and other crystals with few anions or none in our tests, it missed measured formation enthalpies by 0.05 eV per atom and volumes by 1.5% on average. Its competing phases and elements may have used any of our builds. Put on one zero, their energies agreed within 0.13 meV per atom in nine of ten, but about one magnetic run in fifty ended in another state."}, "notes": ["A learned potential took the relaxation's first steps, and DFT finished it. No distortion of lower symmetry was looked for, except any that an order of spins or orbitals brings, so the crystal may be unstable against one.", "The values with spin–orbit coupling rest on a further run, with no atom moved. All the others leave it out.", "The hull is built from a list of measured and predicted phases of these elements, in the same method. Most of those were relaxed by a learned potential and then loosely by DFT, which in a few left the potential's cell as it was.", "In our tests the cohesive energies of 22 transition metals missed by 0.4 eV per atom on average, and a compound carries its elements' errors in proportion.", "The states at the Fermi level are averaged over about 0.1 eV.", "A label such as Au1 counts that element's sites, in the structure's order.", "The formation energy is relative to fcc Cu, fcc Au and hcp Zn.", "Our list of phases has no other structure of this formula, so none was compared."], "structure": {"cell": {"a": 7.658, "b": 4.349, "c": 7.224, "beta": 116.72}, "sites": [["Cu", "4i", 0.1863, 0, 0.402], ["Au", "2a", 0, 0, 0], ["Au", "4i", 0.2264, 0, 0.7849], ["Zn", "4i", 0.4694, 0, 0.2846]], "relaxed_in": "r²SCAN", "before_relaxation": {"source": "a calculated one from the Alexandria database", "space_group": "P-1", "cell": {"a": 4.31, "b": 4.475, "c": 6.808, "alpha": 101.35, "beta": 95.49, "gamma": 117.91}, "sites": [["Cu", "2i", 0.1767, 0.2347, 0.4081], ["Au", "1a", 0, 0, 0], ["Au", "2i", 0.2411, 0.5527, 0.7959], ["Zn", "2i", 0.4589, 0.8374, 0.2874]]}}, "values": {"formation_energy_eV_per_atom": -0.098, "energy_above_hull_meV_per_atom": 58, "cohesive_energy_eV_per_atom": 3.1, "band_gap_eV": 0.0, "states_at_fermi_level_per_eV_per_atom": 0.28, "unenhanced_sommerfeld_coefficient_mJ_per_K2_per_mol_of_atoms": 0.65, "density_g_per_cm3": 13.12, "volume_Å3_per_atom": 15.35, "magnetic_order": "none", "formation_energy_with_spin_orbit_eV_per_atom": -0.106, "band_gap_with_spin_orbit_eV": 0.0, "states_at_fermi_level_with_spin_orbit_per_eV_per_atom": 0.28, "dimensions_of_bonding": 3, "is_polar": false, "nearest_neighbours_Å": {"Cu–Cu": 2.54, "Au–Zn": 2.56, "Cu–Au": 2.6}, "neighbours": {"Cu": "2 Cu at 2.54 Å, 4 Zn (1 at 2.59, 2 at 2.63 and 1 at 2.66 Å) and 5 Au at 2.60 to 2.82 Å", "Au1": "2 Cu at 2.60 Å, 6 Au (2 at 2.80 and 4 at 2.93 Å) and 6 Zn (4 at 3.07 and 2 at 3.24 Å)", "Au2": "4 Zn (2 at 2.56, 1 at 2.59 and 1 at 3.23 Å), 4 Cu (1 at 2.64, 2 at 2.79 and 1 at 2.82 Å) and 3 Au (1 at 2.80 and 2 at 2.93 Å)", "Zn": "7 Au (3 at 2.56 to 2.59 and 4 at 3.07 to 3.24 Å), 4 Cu (1 at 2.59, 2 at 2.63 and 1 at 2.66 Å) and 1 Zn at 2.93 Å"}, "lowest_mixture_of_other_formulas": [{"formula": "CuAu2Zn", "space_group": "Fm-3m", "share_of_atoms": 0.571, "formation_energy_eV_per_atom": -0.153, "structure_is_from": "the Materials Project"}, {"formula": "Cu2AuZn", "space_group": "P4/mmm", "share_of_atoms": 0.286, "formation_energy_eV_per_atom": -0.124, "structure_is_from": "Alexandria"}, {"formula": "AuZn", "space_group": "P2_13", "share_of_atoms": 0.143, "formation_energy_eV_per_atom": -0.232, "structure_is_by_analogy": true}], "energy_above_that_mixture_meV_per_atom": 58}, "notes_on_the_results": {"notes": ["The crystal's relaxation began in space group P-1 with 7 atoms in the primitive cell, and ended within 0.03 Å of the higher symmetry of space group C2/m.", "The AuZn in the mixture lies 10 meV per atom below a measured form, which is in space group Pm-3m (COD 1510322).", "No lower state came from starting with parallel spins."]}, "run_times": {"relaxation_and_ground_state": ["The learned potential PET-MAD, first guess at the structure, which DFT may not use (7 atoms): 9 s on 4 vCPUs (AMD EPYC).", "r²SCAN single point, 2 runs (7 atoms): 16 s (90 k-points, spin-polarised) and 21 s (320 k-points, light settings) on 4 vCPUs (AMD EPYC).", "r²SCAN single point, 2 runs (7 atoms, 320 k-points, spin-polarised, light settings): 10 s each on 16 vCPUs (AMD EPYC).", "r²SCAN relaxation, 3 runs (7 atoms): from 19 s (405 k-points, 8 steps) to 36 s (847 k-points, 8 steps) on 16 vCPUs (AMD EPYC), summing to 88 s.", "r²SCAN single point with band energies (7 atoms, 450 k-points, bands at 1,069 k-points): 20 s on 16 vCPUs (AMD EPYC).", "r²SCAN single point with density of states (7 atoms, 196 k-points, 1,568-point k-mesh for the density of states): 13 s on 16 vCPUs (AMD EPYC).", "r²SCAN+SOC single point with density of states (7 atoms, 196 k-points, 1,568-point k-mesh for the density of states): 56 s on 16 vCPUs (AMD EPYC).", "Together these used 56 vCPU-minutes."]}}